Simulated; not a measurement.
{"formula": "Ce2BeS4", "space_group": "P2_1/m", "property": "band gap", "method": {"name": "HSE06, without phonons or spin–orbit coupling", "program": "dft", "known_error": "We have no test on such magnets, and in our tests on 44 magnetic insulators of 3d metals HSE06 missed the measured gap by 0.7 eV on average."}, "notes": ["Whether the gap is direct is judged in the zone of the magnetic cell, which is twice as large as the crystal's primitive cell and folds its bands.", "The remaining notes are on the crystal's structure and ground state.", "r²SCAN leaves the 4f electron of trivalent Ce at the Fermi level, which can make an insulator a metal. A partly filled 4f shell has several states in r²SCAN, and a calculation can end in one that is up to 0.1 eV per atom above the lowest.", "r²SCAN can choose the wrong magnetic order, or give one to a crystal that really has none."], "caution": "The crystal's structure or ground state is in some doubt; see the notes after the results.", "values": {"band_gap_eV": 1.51, "gap_type": "indirect", "least_direct_gap_eV": 1.92}, "structure": {"cell": {"a": 6.304, "b": 6.376, "c": 7.914, "beta": 108.41}, "sites": [["Ce", "2e", 0.2226, 0.25, 0.0523], ["Ce", "2e", 0.2656, 0.25, 0.5684], ["Be", "2e", 0.7716, 0.25, 0.1994], ["S", "2e", 0.5751, 0.25, 0.3739], ["S", "2e", 0.5938, 0.25, 0.9211], ["S", "4f", 0.0057, -0.0008, 0.7403]], "relaxed_in": "r²SCAN", "starting_structure": "a calculated one from the Alexandria database"}, "ground_state": {"method": "r²SCAN", "program": "dft", "energy_above_hull_meV_per_atom": 55, "band_gap_eV": 0.33, "magnetic_order": "antiferromagnetic"}, "notes_on_the_results": {"notes": ["The remaining notes are on the crystal's structure and ground state.", "In its magnetic order, a distortion strains the crystal by up to 0.2% and shifts atoms by up to 0.02 Å, which is averaged out in the structure that is given."]}, "run_times": {"this_property": ["HSE06 single point with band energies (28 atoms, 16 k-points, bands at 4 k-points, spin-polarised): 62 min on 32 vCPUs (Intel Xeon)."]}}